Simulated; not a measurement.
{"series": "on α-cristobalite SiO₂(101) with 4.9 single silanols per nm²: first SiH₂(NEt₂)₂ binds at O–H and loses NEt₂ as HNEt₂; and in this step H₂O replaces the grafted group's NEt₂ with OH, releasing HNEt₂, with or without a helper, whose own adsorption counts in energies from the gas", "what_changes": "the helping molecule", "about": "These values are gathered from the members' own records, and the series may have further members that aren't given here. A pair of members is compared in the methods that have both. The methods disagree on it if two put it in opposite orders, each by more than any stated margin, and it's otherwise too close to tell if one is within that margin. Signs are counted likewise. A percentage is null where the mean size is within the margin. Agreement between methods doesn't show that they're right.", "quantities": [{"quantity": "the adsorption energy, in eV", "methods_and_checks": ["Plane-wave PAW DFT on slabs in the DFT code, with no zero-point terms. A learned potential proposed the structures, r²SCAN+rVV10 converged them, and any other method is a single point on those. This sort of step missed our check against measurements. Against 4 measured apparent activation energies, of silanes with silica's OH and of water with Al–CH₃, with zero-point terms added, r²SCAN+rVV10 was off by 0.27 eV on average (31% of their mean size), and too low in 2. On the same structures the error was 0.26 eV (30%) in HSE06-D3(BJ), 0.28 eV (33%) in rev-vdW-DF2, 0.48 eV (56%) in RPBE. Of 5 differences over 0.3 eV between those cases, r²SCAN+rVV10 had the right sign in 3, and was off by 0.45 eV (55%) on average. One reference was measured in supercritical CO₂, and one is our slope through two measured rates. No barrier of a metal precursor, or on a nitride, was checked. As a rough test of energies, one molecule's ligand exchanges in r²SCAN+rVV10 released this share of a whole cycle's measured heat, which includes the film's condensation: 72% for Al₂O₃. RPBE has no dispersion term, so can put a state that dispersion binds, as it does a large adsorbed molecule, far too high. The methods' agreement is therefore also counted without it. A value “on a cluster” is a hybrid's on the slab, corrected to the named method on a cluster that is cut from it, and so isn't independent of that hybrid's."], "members": [{"member": "none", "note": "Its own record lists a doubt.", "r²SCAN+rVV10": -0.71, "CCSD(T) on a cluster": -0.64, "HSE06-D3(BJ)": -0.7, "rev-vdW-DF2": -0.64, "RPBE": -0.33, "ωB97M-V": -0.64}, {"member": "one H₂O from the gas, which passes the proton on", "note": "Its own record lists a doubt.", "r²SCAN+rVV10": -1.14, "CCSD(T) on a cluster": -1.02, "HSE06-D3(BJ)": -1.11, "rev-vdW-DF2": -1.08, "RPBE": -0.58, "ωB97M-V": -1.02}], "agreement": {"margin": 0.03, "all methods but CCSD(T) on a cluster and RPBE": {"on_each_member's_sign": {"agree": 2, "disagree": 0}, "on_each_pair's_order": {"agree": 1, "disagree": 0}}, "all methods": {"on_each_member's_sign": {"agree": 2, "disagree": 0}, "on_each_pair's_order": {"agree": 1, "disagree": 0}}, "HSE06-D3(BJ) against r²SCAN+rVV10": {"on_each_member's_sign": {"agree": 2, "disagree": 0}, "on_each_pair's_order": {"agree": 1, "disagree": 0}, "mean_difference": 0.02, "mean_absolute_difference_as_percent_of_the_mean_size": 2.2, "mean_absolute_difference_in_changes_between_members_as_percent_of_their_mean_size": 4.7}, "rev-vdW-DF2 against r²SCAN+rVV10": {"on_each_member's_sign": {"agree": 2, "disagree": 0}, "on_each_pair's_order": {"agree": 1, "disagree": 0}, "mean_difference": 0.065, "mean_absolute_difference_as_percent_of_the_mean_size": 7.0, "mean_absolute_difference_in_changes_between_members_as_percent_of_their_mean_size": 2.3}, "ωB97M-V against r²SCAN+rVV10": {"on_each_member's_sign": {"agree": 2, "disagree": 0}, "on_each_pair's_order": {"agree": 1, "disagree": 0}, "mean_difference": 0.095, "mean_absolute_difference_as_percent_of_the_mean_size": 10.3, "mean_absolute_difference_in_changes_between_members_as_percent_of_their_mean_size": 11.6}, "CCSD(T) on a cluster against r²SCAN+rVV10": {"on_each_member's_sign": {"agree": 2, "disagree": 0}, "on_each_pair's_order": {"agree": 1, "disagree": 0}, "mean_difference": 0.095, "mean_absolute_difference_as_percent_of_the_mean_size": 10.3, "mean_absolute_difference_in_changes_between_members_as_percent_of_their_mean_size": 11.6}, "RPBE against r²SCAN+rVV10": {"on_each_member's_sign": {"agree": 2, "disagree": 0}, "on_each_pair's_order": {"agree": 1, "disagree": 0}, "mean_difference": 0.47, "mean_absolute_difference_as_percent_of_the_mean_size": 50.8, "mean_absolute_difference_in_changes_between_members_as_percent_of_their_mean_size": 41.9}}}, {"quantity": "the reaction energy, in eV", "methods_and_checks": ["Plane-wave PAW DFT on slabs in the DFT code, with no zero-point terms. A learned potential proposed the structures, r²SCAN+rVV10 converged them, and any other method is a single point on those. This sort of step missed our check against measurements. Against 4 measured apparent activation energies, of silanes with silica's OH and of water with Al–CH₃, with zero-point terms added, r²SCAN+rVV10 was off by 0.27 eV on average (31% of their mean size), and too low in 2. On the same structures the error was 0.26 eV (30%) in HSE06-D3(BJ), 0.28 eV (33%) in rev-vdW-DF2, 0.48 eV (56%) in RPBE. Of 5 differences over 0.3 eV between those cases, r²SCAN+rVV10 had the right sign in 3, and was off by 0.45 eV (55%) on average. One reference was measured in supercritical CO₂, and one is our slope through two measured rates. No barrier of a metal precursor, or on a nitride, was checked. As a rough test of energies, one molecule's ligand exchanges in r²SCAN+rVV10 released this share of a whole cycle's measured heat, which includes the film's condensation: 72% for Al₂O₃. RPBE has no dispersion term, so can put a state that dispersion binds, as it does a large adsorbed molecule, far too high. The methods' agreement is therefore also counted without it. A value “on a cluster” is a hybrid's on the slab, corrected to the named method on a cluster that is cut from it, and so isn't independent of that hybrid's."], "members": [{"member": "none", "note": "Its own record lists a doubt.", "r²SCAN+rVV10": -0.49, "HSE06-D3(BJ)": -0.45, "rev-vdW-DF2": -0.43, "RPBE": -0.91, "ωB97M-V": -0.47}, {"member": "one H₂O from the gas, which passes the proton on", "note": "Its own record lists a doubt.", "r²SCAN+rVV10": -0.49, "HSE06-D3(BJ)": -0.45, "rev-vdW-DF2": -0.43, "RPBE": -0.9, "ωB97M-V": -0.47}], "agreement": {"margin": 0.03, "all methods but RPBE": {"on_each_member's_sign": {"agree": 2, "disagree": 0}, "on_each_pair's_order": {"agree": 0, "disagree": 0, "too_close_to_tell": 1}}, "all methods": {"on_each_member's_sign": {"agree": 2, "disagree": 0}, "on_each_pair's_order": {"agree": 0, "disagree": 0, "too_close_to_tell": 1}}, "HSE06-D3(BJ) against r²SCAN+rVV10": {"on_each_member's_sign": {"agree": 2, "disagree": 0}, "on_each_pair's_order": {"agree": 0, "disagree": 0, "too_close_to_tell": 1}, "mean_difference": 0.04, "mean_absolute_difference_as_percent_of_the_mean_size": 8.2, "mean_absolute_difference_in_changes_between_members_as_percent_of_their_mean_size": null}, "rev-vdW-DF2 against r²SCAN+rVV10": {"on_each_member's_sign": {"agree": 2, "disagree": 0}, "on_each_pair's_order": {"agree": 0, "disagree": 0, "too_close_to_tell": 1}, "mean_difference": 0.06, "mean_absolute_difference_as_percent_of_the_mean_size": 12.2, "mean_absolute_difference_in_changes_between_members_as_percent_of_their_mean_size": null}, "ωB97M-V against r²SCAN+rVV10": {"on_each_member's_sign": {"agree": 2, "disagree": 0}, "on_each_pair's_order": {"agree": 0, "disagree": 0, "too_close_to_tell": 1}, "mean_difference": 0.02, "mean_absolute_difference_as_percent_of_the_mean_size": 4.1, "mean_absolute_difference_in_changes_between_members_as_percent_of_their_mean_size": null}, "RPBE against r²SCAN+rVV10": {"on_each_member's_sign": {"agree": 2, "disagree": 0}, "on_each_pair's_order": {"agree": 0, "disagree": 0, "too_close_to_tell": 1}, "mean_difference": -0.415, "mean_absolute_difference_as_percent_of_the_mean_size": 84.7, "mean_absolute_difference_in_changes_between_members_as_percent_of_their_mean_size": null}}}]}